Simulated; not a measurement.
{"formula": "Ni2O(BO3)", "space_group": "Pnma", "property": "effective masses", "method": {"name": "r²SCAN+U without spin–orbit coupling or phonons, as the bare bands' conductivity masses, averaged over each edge's carriers at 300 K", "program": "The DFT code and BoltzTraP2 26.3.1"}, "notes": ["A carrier's mass is the harmonic mean over directions.", "The distance to the next band is the least at one k-point, among the states within 0.1 eV of the edge.", "The masses are averaged over magnetic domains.", "The moments are held in their order, which a real crystal may have lost at 300 K. Another order, even of nearly the same energy, can halve or double a heavy mass.", "These masses can depend strongly on the U, and with the same U two codes differed by a quarter in one of our tests. Real carriers in such a crystal may hop as small polarons, which are left out.", "The remaining notes are on the crystal's structure and ground state.", "In our tests on oxides of divalent Mn or Ni, the gap in r²SCAN with a U was mostly too narrow, by up to 1.8 eV.", "r²SCAN+U can choose the wrong magnetic order, or give one to a crystal that really has none."], "caution": "Some of these results are doubtful; see the notes after them.", "structure": {"cell": {"a": 9.103, "b": 3.056, "c": 9.162}, "sites": [["Ni", "4c", 0.1116, 0.25, 0.1951], ["Ni", "4c", 0.1217, 0.25, 0.5631], ["B", "4c", 0.1581, 0.25, 0.8735], ["O", "4c", 0.0125, 0.25, 0.3877], ["O", "4c", 0.0108, 0.25, 0.8706], ["O", "4c", 0.2355, 0.25, 0.004], ["O", "4c", 0.2367, 0.25, 0.7434]], "relaxed_in": "r²SCAN+U (U = 2.4 eV on Ni)", "starting_structure": "a calculated one from the Alexandria database"}, "values": {"electron_mass_mₑ": 3.1, "electron_masses_by_direction_mₑ": {"along c": 1.5, "along a": 5.2, "along b": 11}, "electron_density_of_states_mass_mₑ": 8.1, "effective_density_of_conduction_states_at_300_K_per_cm3": 5.8e+20, "distance_to_the_next_conduction_band_of_its_spin_eV": 0.0, "hole_mass_mₑ": 4.8, "hole_masses_by_direction_mₑ": {"along c": 2.9, "along a": 5.5, "along b": 10}, "hole_density_of_states_mass_mₑ": 10, "effective_density_of_valence_states_at_300_K_per_cm3": 8.5e+20, "distance_to_the_next_valence_band_of_its_spin_eV": 0.0}, "ground_state": {"method": "r²SCAN+U", "program": "dft", "energy_above_hull_meV_per_atom": 10, "magnetic_order": "antiferromagnetic"}, "notes_on_the_results": {"notes": ["The gap of these bands, 0.51 eV, is well under HSE06's, 1.43, but HSE06 can overstate the gaps of such compounds, so either may be the nearer.", "The real crystal may be a metal, without these band edges.", "The magnetic cell is twice as large as the crystal's primitive cell. That folds the bands, so the next band can be the same one, brought from another wavevector.", "A check of the slopes at some points suggests that the interpolation makes the electrons about 9% too heavy.", "The remaining notes are on the crystal's structure and ground state.", "The pattern of the opposed spins is in doubt, since the order that was lowest in rougher runs seems to lack a change of structure by which the ground state gained.", "In its magnetic order, a distortion strains the crystal by up to 2.0% and shifts atoms by up to 0.08 Å, which is averaged out in the structure that is given."], "on_the_method": {"known_error": "We have no test on magnets or on bands as narrow as its electrons' and holes', whose masses depend strongly on the functional and the U, and whose real carriers often hop as small polarons."}}, "run_times": {"this_property": ["r²SCAN+U single point with band energies, 12 runs (56 atoms, 200 k-points, spin-polarised): from 78 s (bands at 2 k-points) to 4.6 min (bands at 160 k-points) on 16 vCPUs (AMD EPYC), summing to 37 min.", "BoltzTraP2, band interpolation and Boltzmann transport (56 atoms, 28 bands, 767 irreducible k-points): 25 s on 4 vCPUs (AMD EPYC).", "Together these used 10 vCPU-hours."]}}